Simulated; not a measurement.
{"formula": "BiOCl", "space_group": "P4/nmm", "property": "relaxed structure and ground state", "method": {"name": "optB86b-vdW", "program": "VASP 6.6.1", "in_general": "The crystal is relaxed with density functional theory in VASP, a plane-wave PAW code, using optB86b-vdW, a nonlocal van der Waals functional, with spin. DFT starts from a learned potential's guess (PET-MAD or PET-OMat) where that lies near the starting structure, and from the starting structure too where the guess goes far. A few collinear magnetic orders are tried wherever a moment survives, and the relaxation keeps the starting symmetry unless such an order lowers it. All this is at 0 K, for perfectly ordered crystals, without zero-point energy, spin–orbit coupling or a Hubbard U. VASP gives the energies, forces and stresses, and our own optimiser moves the atoms and the cell, with the stress corrected for the finite cutoff.", "caveats": ["Spin–orbit coupling, which is left out, may narrow this gap. In our tests on 266 insulators with bismuth, pooled over methods from PBE and r²SCAN to hybrids and G₀W₀, it took 0.45 eV off the gap in the median, and up to 1.7."]}, "values": {"volume_Å3_per_atom": 18.78, "density_g_per_cm3": 7.68, "formation_energy_eV_per_atom": -1.459, "band_gap_eV": 2.62, "least_direct_gap_eV": 2.94, "magnetic_order": "none"}, "structure": {"origin_choice": 2, "cell": {"a": 3.909, "c": 7.373}, "sites": [["Bi", "2c", 0.25, 0.25, 0.1719], ["O", "2a", 0.75, 0.25, 0], ["Cl", "2c", 0.25, 0.25, 0.6475]], "relaxed_in": "optB86b-vdW", "starting_structure": "a measured one from the Crystallography Open Database", "before_relaxation": {"space_group": "P4/nmm", "origin_choice": 2, "cell": {"a": 3.886, "c": 7.349}, "sites": [["Bi", "2c", 0.25, 0.25, 0.171], ["O", "2a", 0.75, 0.25, 0], ["Cl", "2c", 0.25, 0.25, 0.6472]]}}, "measured": ["Measured at an unlisted temperature: a = 3.886 Å and c = 7.349 Å (Biswas et al., Crystal Growth & Design, 2013; COD 4509949). The relaxed volume is 1.5% larger. In the measured cell, the relaxed fractional coordinates put every atom within 0.01 Å of its measured place."], "notes_on_the_results": {"notes": ["Relaxed BiOCl: space group P4/nmm, 6 atoms in the primitive cell, 18.78 Å³ per atom, 7.68 g/cm³", "Neighbours: Bi has 4 O at 2.33 Å and 5 Cl (4 at 3.07 and 1 at 3.51 Å) [1 more Cl at 3.87 Å]. O has 4 Bi at 2.33 Å. Cl has 5 Bi (4 at 3.07 and 1 at 3.51 Å). The shortest Bi–Bi distance is 3.75 Å.", "The strongest bonds, judged by their lengths, form layers, and the shortest contact between those is Bi–Cl at 3.51 Å.", "Formation energy: −1.459 eV per atom, from rhombohedral Bi (space group R-3m), O₂ molecules and Cl₂ molecules.", "Magnetism: no moments survive from a start with parallel spins.", "Band gap (optB86b-vdW): 2.62 eV, indirect, from a point near k = (0.43, 0, 0.5) to Z. The least direct gap is 2.94 eV, at Z. Spin–orbit coupling, which is left out, may narrow this gap. In our tests on 266 insulators with bismuth, pooled over methods from PBE and r²SCAN to hybrids and G₀W₀, it took 0.45 eV off the gap in the median, and up to 1.7. Here k is in the reciprocal axes of the conventional cell."]}, "run_times": {"this_calculation": ["VASP, optB86b-vdW single point (6 atoms, 75 k-points, spin-polarised, light settings): 24 s on 16 vCPUs (AMD EPYC).", "The learned potential PET-OMat, finite-difference Hessian to precondition DFT's relaxation, 2 runs (6 atoms): 12 to 14 s each on 4 vCPUs (Intel Xeon).", "VASP, optB86b-vdW relaxation, 2 runs (6 atoms): 80 s (75 k-points, 5 steps) and 1.7 min (192 k-points, 3 steps) on 16 vCPUs (Intel Xeon).", "VASP, optB86b-vdW single point with band energies (6 atoms, 72 k-points, bands at 146 k-points): 69 s on 16 vCPUs (Intel Xeon).", "Together these used 75 vCPU-minutes."]}}